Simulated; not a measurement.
{"formula": "As2SeS2", "space_group": "P2_1/c", "property": "point defect", "of": {"defect": "S on Se's site"}, "method": {"name": "HSE06 supercell at one k-point, with the atoms held where r²SCAN+rVV10 left them after a search in PBEsol, and corrected for its size", "program": "VASP 6.6.1, with our DFT code for the band gap and the permittivities, and pydefect 0.10.1 for the correction", "known_error": "This sort of defect wasn't checked systematically, but donors' levels deeper than 0.1 eV were 0.3 eV from measured ones on average, and anion vacancies' 0.5 eV."}, "notes": ["Charges from +2 to −2 were calculated, in a supercell of 60 atoms whose images lie 9.5 Å apart. There, at one mean-value k-point, away from Γ, VASP relaxed 17 defect structures with PBEsol, and then, with r²SCAN+rVV10, the best at each charge that the defect held. A relaxation stops, often at its first step in the second functional, once it is predicted to gain under 4 meV more in the first or 8 meV in the second, and that gain is counted. One that runs out of steps may have up to 50 meV left. The size correction (after Kumagai and Oba) uses a static permittivity of 7.8 to 15.4 by axis.", "An electron that might trap itself beside it wasn't sought. Only the nearest neighbours are listed, so longer bonds may be left out.", "The remaining notes are on the crystal's structure and ground state.", "The gap in r²SCAN+rVV10 is typically 20 to 30% too narrow, by our tests."], "caution": "The crystal's structure or ground state is in some doubt; see the notes after the results.", "values": {"host_band_gap_eV": 1.79, "stable_charges": [0], "transition_levels": []}, "structure": {"cell": {"a": 4.483, "b": 9.458, "c": 11.921, "beta": 107.48}, "sites": [["As", "4e", 0.053, 0.1288, 0.2785], ["As", "4e", 0.2881, 0.673, 0.9833], ["Se", "4e", 0.1802, 0.0825, 0.6633], ["S", "4e", 0.0602, 0.7044, 0.5987], ["S", "4e", 0.3688, 0.6313, 0.3831]], "relaxed_in": "r²SCAN+rVV10", "starting_structure": "a calculated one from the Alexandria database"}, "ground_state": {"method": "r²SCAN+rVV10", "program": "our DFT code", "energy_above_hull_meV_per_atom": 20, "magnetic_order": "none"}, "notes_on_the_results": {"notes": ["VASP then ran HSE06 on two of the defect's structures and on the perfect cell, with the atoms held. Those are the states that were stable in r²SCAN or might become so, and the hybrid hasn't tested any other charge. The valence-band top is the perfect cell's highest level, moved by r²SCAN's step from its k-point to the true top, and the gap of 1.8 eV is HSE06's by our DFT code.", "The defect is neutral at every Fermi level, with no level found in the gap. No positive state was found to be stable in the gap (though the crossing (+2/0) lies only 0.15 eV inside the valence band). No negative state was found to be stable in the gap.", "Counting from the valence-band top, the study from r²SCAN+rVV10's energies, in the same gap, has no level in the gap.", "At a charge of 0, it has 2 As at 2.30 Å, where Se had 2 As at 2.45 Å.", "The remaining notes are on the crystal's structure and ground state.", "The crystal lies 20 meV per atom above another structure of this formula, one from our own calculations in space group P2_1/c too but with its atoms arranged differently."]}, "run_times": {"this_property": ["Our DFT code, r²SCAN single point, 2 runs (20 atoms): 12 s (20 k-points) and 32 s (84 k-points) on 4 vCPUs (Intel Xeon 6975P-C).", "Our DFT code, r²SCAN single point with band energies, 2 runs (20 atoms, 20 k-points): 24 s (bands at 19 k-points) and 32 s (bands at 63 k-points) on 4 vCPUs.", "Our DFT code, r²SCAN single point with band energies (20 atoms, 48 k-points, bands at 4 k-points): 7 s on 16 vCPUs (AMD EPYC).", "Our DFT code, HSE06 single point with band energies (20 atoms, 45 k-points, bands at 2 k-points): 4.6 min on 32 vCPUs (AMD EPYC).", "Our DFT code, r²SCAN DFPT Γ-point phonons, permittivity and Born charges with their ground state (20 atoms, 48 k-points, further k-points of its own for the field's response): 8 s on one H100 GPU.", "pydefect, finite-size charge corrections, 16 runs: 2 to 3 s each on 4 vCPUs, summing to 34 s.", "Its runs, timed or not, include those on the perfect crystal, and the semilocal search for the defect's structures."]}}